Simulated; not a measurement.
{"formula": "C14H34CuN4O18S2", "space_group": "P-1", "property": "Bader charges", "method": {"name": "r²SCAN+rVV10, with Bader's analysis of the density", "program": "our DFT code", "known_error": "In our tests on over 100 crystals, our DFT code's and VASP's mean charges of an element differed by 0.01 e in the median, and by about 0.3 e at most, in perchlorates, where our DFT code's match a calculation with all the electrons."}, "notes": ["Sites are numbered by element in the order of the structure's list, and are given only where an element's atoms differ by 0.05 e or more.", "A Bader charge is not an oxidation state: in a salt it's usually smaller, and in an alloy it also counts how the atoms share the space.", "Our own script averages the atoms' charges, and gives any maximum of the density on a bond between two like atoms of a non-metal or metalloid to those atoms.", "The remaining notes are on the crystal's structure and ground state.", "r²SCAN binds monovalent Cu in oxides too weakly against divalent Cu and the metal, by about 0.1 eV for each Cu atom in our test against measurement. So it makes Cu₂O unstable against CuO and Cu, though the real one is stable.", "Without a U, the gap in r²SCAN+rVV10 of a compound with moments on an open d shell can be several times too narrow.", "r²SCAN+rVV10 can choose the wrong magnetic order, or give one to a crystal that really has none."], "caution": "The crystal's structure or ground state is in some doubt; see the notes after the results.", "structure": {"cell": {"a": 6.647, "b": 8.076, "c": 12.057, "alpha": 84.6, "beta": 80.49, "gamma": 86.82}, "sites": [["N", "2i", 0.2599, 0.8743, 0.6757], ["N", "2i", 0.3211, 0.8048, 0.5028], ["H", "2i", -0.0129, 0.5551, 0.8341], ["H", "2i", 0.0316, 0.6952, 0.9773], ["H", "2i", 0.0692, 0.7098, 0.1034], ["H", "2i", 0.0954, 0.42, 0.5594], ["H", "2i", 0.1365, 0.2124, 0.7196], ["H", "2i", 0.1586, 0.3428, 0.3636], ["H", "2i", 0.2142, 0.5364, 0.8534], ["H", "2i", 0.2225, 0.9499, 0.1537], ["H", "2i", 0.2149, 0.1392, 0.1101], ["H", "2i", 0.252, 0.8697, 0.7619], ["H", "2i", 0.2641, 0.0514, 0.3203], ["H", "2i", 0.3636, 0.6255, 0.64], ["H", "2i", 0.3583, 0.729, 0.4364], ["H", "2i", 0.3988, 0.0481, 0.8601], ["H", "2i", 0.4131, 0.8669, 0.9162], ["H", "2i", 0.4024, 0.329, 0.9846], ["H", "2i", 0.4313, 0.3778, 0.1017], ["Cu", "1a", 0, 0, 0], ["C", "2i", 0.1423, 0.2927, 0.5431], ["C", "2i", 0.1647, 0.178, 0.6336], ["C", "2i", 0.1773, 0.2481, 0.4315], ["C", "2i", 0.2252, 0.0168, 0.6079], ["C", "2i", 0.2376, 0.087, 0.406], ["C", "2i", 0.2624, 0.972, 0.4965], ["C", "2i", 0.3183, 0.7506, 0.6106], ["O", "2i", -0.0092, 0.7597, 0.0451], ["O", "2i", 0.0949, 0.6134, 0.8579], ["O", "2i", 0.1286, 0.0416, 0.1312], ["O", "2i", 0.1729, 0.596, 0.2092], ["O", "2i", 0.3168, 0.9513, 0.8882], ["O", "2i", 0.4023, 0.8202, 0.1998], ["O", "2i", 0.3953, 0.2838, 0.0635], ["O", "2i", 0.4122, 0.5879, 0.3424], ["O", "2i", 0.4656, 0.4519, 0.8537], ["S", "2i", 0.3793, 0.6381, 0.2262]], "relaxed_in": "r²SCAN+rVV10", "starting_structure": "a measured one from the Crystallography Open Database"}, "values": {"mean_charges_e": {"N": -1.36, "H": 0.47, "Cu": 1.32, "C": 0.27, "O": -1.33, "S": 4.07}, "charges_of_unlike_sites_e": {"H1": 0.63, "H2": 0.65, "H3": 0.64, "H4": 0.06, "H5": 0.09, "H6": 0.08, "H7": 0.63, "H8": 0.64, "H9": 0.65, "H10": 0.56, "H11": 0.09, "H12": 0.22, "H13": 0.57, "H14": 0.63, "H15": 0.63, "H16": 0.64, "H17": 0.64, "C1": -0.02, "C2": 0.02, "C3": -0.03, "C4": 0.4, "C5": 0.01, "C6": 0.4, "C7": 1.14, "O1": -1.25, "O2": -1.25, "O3": -1.23, "O4": -1.43, "O5": -1.26, "O6": -1.43, "O7": -1.26, "O8": -1.42, "O9": -1.43}, "mean_basin_volumes_Å3": {"N": 13.7, "H": 3.1, "Cu": 9.2, "C": 9.9, "O": 17.4, "S": 3.6}}, "ground_state": {"method": "r²SCAN+rVV10", "program": "our DFT code", "energy_above_hull_meV_per_atom": 115, "magnetic_order": "ferromagnetic", "kind_of_order_is_decided_in_this_method": false}, "notes_on_the_results": {"notes": ["The remaining notes are on the crystal's structure and ground state.", "Its volume ends 6% smaller than in the measured structure from which it began. The calculation leaves out thermal and zero-point expansion.", "The magnetic order is undecided, since the lowest states are too close to rank with confidence."]}, "run_times": {"this_property": ["Our DFT code, r²SCAN+rVV10 single point with Bader charges (73 atoms, 72 k-points, spin-polarised): 2.1 min on 16 vCPUs (Intel Xeon)."]}}